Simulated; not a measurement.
{"formula": "CsNa2BO3", "space_group": "Pmmn", "property": "refractive index and optical absorption", "method": {"name": "r²SCAN by independent particles, moved to HSE06's gap, without excitons, local fields, phonons or spin–orbit coupling", "program": "dft", "known_error": "In our tests on 54 crystals with direct gaps over 1.2 eV, it missed the refractive index measured below the gap by 3% on average, while Abbe numbers were about a quarter too high, and absorption near the edge was often only half the measured."}, "notes": ["The remaining notes are on the crystal's structure and ground state.", "The gap in r²SCAN is typically 20 to 30% too narrow, by our tests."], "structure": {"origin_choice": 2, "cell": {"a": 5.791, "b": 6.227, "c": 5.576}, "sites": [["Cs", "2a", 0.25, 0.25, 0.13], ["Na", "4e", 0.25, 0.5184, 0.6398], ["B", "2b", 0.25, 0.75, 0.2194], ["O", "2b", 0.25, 0.75, 0.9719], ["O", "4f", 0.544, 0.25, 0.6497]], "relaxed_in": "r²SCAN", "starting_structure": "a measured one from the Crystallography Open Database"}, "values": {"refractive_index_at_long_wavelengths": 1.65, "electronic_permittivity": 2.72, "refractive_index_at_589_nm": 1.67, "refractive_index_at_589_nm_by_polarisation": {"along a": 1.67, "along b": 1.65, "along c": 1.67}, "birefringence_at_long_wavelengths": 0.02, "birefringence_at_589_nm": 0.021, "abbe_number": 53, "onset_of_direct_absorption_at_1_per_μm_eV": 6.15, "onset_above_band_gap_eV": 0.95, "onset_of_direct_absorption_at_10_per_μm_eV": 7.18, "direct_absorption_at_589_nm_per_μm": 0, "efficiency_of_an_ideal_solar_cell_0.5_μm_thick_by_direct_absorption_percent": 0.0}, "ground_state": {"method": "r²SCAN", "program": "dft", "energy_above_hull_meV_per_atom": 0, "magnetic_order": "none"}, "notes_on_the_results": {"notes": ["Every transition is moved up by 0.94 eV, which makes the least direct gap 5.27 eV, as in HSE06. The band gap in HSE06 is 5.20 eV, and without phonons nothing is absorbed between the two.", "The transition across r²SCAN's least direct gap, at Γ, is forbidden or nearly so: its Kane energy 2|p|²/m is under 0.01 eV. The first transition at that point whose mean Kane energy is 1 eV or more lies 0.79 eV higher.", "Direct absorption that is under 1 per μm, but can still matter in a thick piece, begins at the least direct gap of 5.27 eV.", "Some polarisation reaches 1 per μm at 6.07 eV, and at 7.15 eV all of them do, a spread of 1.08 eV. By axis, it is first reached at 6.07 eV along a, 7.15 eV along b and 6.39 eV along c.", "Up to 12 eV, the mean ε₂, smoothed, has peaks of 4.2 at 8.6 eV and 2.9 at 10.1 eV.", "The onsets share the error of HSE06's gap. In our tests on crystals other than halides to which it gave 4 to 6 eV, HSE06 missed 14 measured band gaps by 0.4 eV on average, nearly always too narrow, and 28 edges of absorption by as much, either way."]}, "run_times": {"this_property": ["HSE06 single point with band energies (14 atoms, 36 k-points, bands at 6 k-points): 14 s on 16 vCPUs (AMD EPYC).", "r²SCAN single point with independent-particle optics, 2 runs (14 atoms, 96 k-points): 11 s (1 k-point for the optics, 25 empty bands) and 3.5 min (44 empty bands) on 4 vCPUs (AMD EPYC).", "Together these used 18 vCPU-minutes."]}}